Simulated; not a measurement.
{"formula": "RbTlTiO3", "space_group": "Cmcm", "property": "spin–orbit splittings at the band edges", "method": {"name": "r²SCAN with spin–orbit coupling", "program": "dft", "known_error": "In our tests on 11 semiconductors with no atom heavier than tellurium, r²SCAN's split-off energies were typically 5% under the measured ones (in Carrier and Wei, arXiv:cond-mat/0403409), while its gaps are usually too narrow, and its spin splittings have had only one test against measurement (Sakano et al., arXiv:1205.3005)."}, "notes": ["The bands, and so the gap, were made self-consistent with spin–orbit coupling, with no atom moved.", "The crystal has an inversion, which with time reversal keeps every level twofold, so no band's spins are split.", "Coordinates of k are in the reciprocal axes of the conventional cell.", "The remaining notes are on the crystal's structure and ground state.", "In a wide-gap oxide of Ti, V, Nb, Ta, Mo or W, the gap in r²SCAN is typically 0 to 15% below the measured edge of absorption, by our tests."], "structure": {"cell": {"a": 5.664, "b": 15.044, "c": 5.398}, "sites": [["Rb", "4c", 0, 0.2454, 0.25], ["Tl", "4c", 0, 0.5901, 0.25], ["Ti", "4c", 0, 0.9557, 0.25], ["O", "4c", 0, 0.8398, 0.25], ["O", "8e", 0.2214, 0, 0]], "relaxed_in": "r²SCAN", "starting_structure": "a calculated one, made by putting other elements into a structure from the Materials Project or the Crystallography Open Database and relaxing it with the learned potential PET-OMat"}, "values": {"r²SCAN_gap_without_the_coupling_eV": 3.26, "r²SCAN_gap_with_the_coupling_eV": 3.22, "valence_top_at": "near k = (0.44, 0, 0.36)", "conduction_bottom_at": "zone-boundary point k = (0, 1, 0)", "valence_spin_splitting_meV": 0, "valence_spin_splitting_coefficient_α_eV_Å": 0, "conduction_spin_splitting_meV": 0, "conduction_spin_splitting_coefficient_α_eV_Å": 0}, "ground_state": {"method": "r²SCAN", "program": "dft", "energy_above_hull_meV_per_atom": 17, "magnetic_order": "none"}, "notes_on_the_results": {"notes": ["Without the coupling, neither edge is a threefold level that lies clear of the other bands, so no split-off energy is given."]}, "run_times": {"this_property": ["r²SCAN+SOC single point with band energies (12 atoms, 36 k-points, with a search for the band edges over many further k-points): 11 s on 16 vCPUs (AMD EPYC)."]}}